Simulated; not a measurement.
{"formula": "Ti4Pd5Zn", "space_group": "P4/mmm", "property": "magnetic ground state among collinear orders", "method": {"name": "r²SCAN", "program": "dft", "known_error": "On metals with no moment on V to Ni or in an f shell in our tests, it told rightly whether a magnet has a net moment or is an antiferromagnet in 4 of 7, gave moments to 7 of 18 that have no magnetic order, and made weak magnets' moments several times too large. Its competing phases and elements may have used any of our builds. Put on one zero, their energies agreed within 0.13 meV per atom in nine of ten, but about one magnetic run in fifty ended in another state."}, "notes": ["The moments are spins alone, and a site's is that within a sphere whose radius is about 0.4 of its atom's shortest bond.", "A label such as Ti1 counts that element's sites, in the structure's order.", "r²SCAN can give a metal moments that are too large, or that the real one lacks, and can choose the wrong order."], "caution": "Some of these results are doubtful; see the notes after them.", "structure": {"cell": {"a": 2.838, "c": 18.8}, "sites": [["Ti", "2g", 0, 0, 0.1023], ["Ti", "2g", 0, 0, 0.3071], ["Pd", "1c", 0.5, 0.5, 0], ["Pd", "2h", 0.5, 0.5, 0.2045], ["Pd", "2h", 0.5, 0.5, 0.4076], ["Zn", "1b", 0, 0, 0.5]], "relaxed_in": "r²SCAN", "starting_structure": "a calculated one from the Alexandria database"}, "values": {"magnetic_order": "antiferromagnetic", "kind_of_order_is_decided_in_this_method": false, "net_moment_μB_per_formula_unit": 0.0, "site_moments_μB": {"Ti1": [0.65, -0.65], "Ti2": [0.63, -0.63]}, "list_of_orders": [{"order": "the ground state's order (spins opposed in all of the Ti1–Ti1 pairs at 3.85 Å, all of the Ti1–Ti2 pairs at 3.85 Å and all of the Ti2–Ti2 pairs at 7.25 Å)", "energy_meV_per_magnetic_atom": -8.6}, {"order": "spins opposed in all of the Ti1–Ti1 pairs at 3.85 Å, all of the Ti1–Ti2 pairs at 3.85 Å and none of the Ti2–Ti2 pairs at 7.25 Å", "energy_meV_per_magnetic_atom": -8.4}, {"order": "spins opposed in none of the Ti1–Ti1 pairs at 3.85 Å, all of the Ti1–Ti2 pairs at 3.85 Å and none of the Ti2–Ti2 pairs at 7.25 Å", "energy_meV_per_magnetic_atom": -7.4}, {"order": "parallel spins", "energy_meV_per_magnetic_atom": 0}]}, "ground_state": {"method": "r²SCAN", "program": "dft", "energy_above_hull_meV_per_atom": 27}, "notes_on_the_results": {"notes": ["By their coarse meshes of k-points, the list's energies can be several meV off.", "The magnetic order is undecided, since the lowest states are too close to rank with confidence. One of them has a net moment of 1.6 μB per formula unit, and the values are for another. Spins are parallel out to 2.84 Å, and opposed in all of the Ti1–Ti1 pairs at 3.85 Å and in all of the Ti1–Ti2 pairs at 3.85 Å. The spins form alternating (001) layers, 3.9 to 7.3 Å apart.", "This is the lowest state found from 27 collinear starts. The list's distances and energies, per Ti, are from rougher runs with fewer k-points, on the structure relaxed from parallel spins. With the full k-points, and relaxed only where that promised a gain, this state lies 8.5 meV per Ti below parallel spins. Relaxing this order promised next to no gain, so its structure is the one to which the parallel start relaxed. The list leaves out further states, from −6.8 up."]}}